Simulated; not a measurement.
{"material": "amorphous Y₃₇Hf₃₃Zr₃₀ oxide", "family": "amorphous high-κ oxides", "design": {"base": "Zr", "second": "Y", "second_percent": 37, "third": "Hf", "third_percent": 33, "fourth": null, "fourth_percent": 0, "nitrogen": 0}, "nominal_atomic_percent": {"Hf": 11.72, "O": 64.48, "Y": 13.14, "Zr": 10.66}, "method": "One cell of this glass, which learned potentials quenched from the melt and DFT then relaxed. One cell's values scatter about the glass's. Springs kept the hot anions from pairing. So fast a quench leaves more disorder than a real glass has, and the composition may really crystallise or unmix. VASP then calculated the cells in r²SCAN+rVV10 at one k-point, without spin. A cell counts as relaxed if no force is over 0.15 eV/Å. A learned potential proposes how the ions follow a strain or a field, and directions in which it slides are pinned. That can leave one cell's modulus a fifth too high. The moduli are Voigt's averages, an upper bound. Neighbours are counted within 1.32 times the cation's usual distance to its three nearest anions, and their means are over the cations. The mean bond length averages each kind of bond's median. The formation energy is from the elements' crystals and molecules, whose runs had their own cutoff and k-meshes, with no correction. The electrons' responses are plain r²SCAN's. The spectrum is of independent electrons on a finer mesh, with the empty bands raised by HSE06's shift. Tauc's line is fitted where α is 30,000 to 200,000 per cm, and no gap is given where it ends well below the cells' lowest transitions. The index is at 633 nm, from ε∞ in a finite field, with that spectrum's dispersion.", "check_against_measurements": {"summary": "Against measurements on dense films and bulk glasses of oxides and oxynitrides, this method's mean error, and its root-mean-square error in a change, were: density 1% low and 5% (45 cases); Young's modulus 18% low and 21% (29 cases); index 1% high and 3% (34 cases); dielectric constant κ 3% low and 37% (76 cases); Tauc gap 13% low and 23% (31 cases, and 1 with no value). Over amorphous materials of all sorts, they were 1% high and 2% for 50 bond lengths, and 1% high and 13% for 53 coordination numbers. No formation energy or thermal conductivity was compared.", "properties": {"density": {"bar": "met", "least_change_taken_as_resolved": "12%"}, "Young's modulus": {"bar": "missed, with an error in a change of 21% (23% among films), against a bar of 11% and 64% for predicting no change", "least_change_taken_as_resolved": "26%"}, "refractive index": {"bar": "missed, with an error in a change of 4.1% among films, against a bar of 3.5% and 19% for predicting no change", "least_change_taken_as_resolved": "7%"}, "dielectric constant κ": {"bar": "missed, with an error in a change of 37% (45% among films), against a bar of 15% and 90% for predicting no change", "least_change_taken_as_resolved": "57%"}, "Tauc gap": {"bar": "missed, with an error in a change of 23%, against a bar of 9% and 39% for predicting no change", "least_change_taken_as_resolved": "26%"}, "mean bond length": {"bar": "missed, with an error in a change of 2.7% among films, against a bar of 2% and 22% for predicting no change", "least_change_taken_as_resolved": "4%"}, "mean coordination number": {"bar": "missed, with an error in a change of 13% (15% among films), against a bar of 10% and 69% for predicting no change", "least_change_taken_as_resolved": "17%"}}}, "known_limit": "In the comparison with measurements, five of nine films with much La or Zr had a calculated κ of 1.6 to 1.8 times the measured one, though two of LaLuO₃ had a third too little. So a rise in κ that comes from adding either may not be real.", "atoms_in_the_cell": {"Hf": 12, "O": 67, "Y": 14, "Zr": 11}, "density_g_per_cm3": 6.697, "youngs_modulus_gpa": 135.057, "mean_coordination": 6.595, "mean_bond_length_angstrom": 2.19, "formation_energy_ev_per_atom": -3.78, "static_dielectric_constant": 21.496, "refractive_index": 2.085, "tauc_gap_ev": 5.167, "bulk_modulus_gpa": 121.744, "shear_modulus_gpa": 51.348, "electronic_dielectric_constant": 4.213, "hse06_gap_between_levels_at_gamma_ev": 5.156, "failures": [], "structure_from_the_learned_potential": {"cubic_cell_side_angstrom": 11.117, "positions_angstrom": {"Hf": [[10.786, 4.901, 3.02], [1.673, 1.739, 6.986], [4.076, 1.946, 9.699], [10.451, 7.496, 6.388], [8.321, 5.72, 1.03], [4.745, 10.571, 6.924], [4.906, 6.877, 1.515], [0.891, 1.751, 2.829], [3.002, 4.276, 2.185], [7.949, 9.753, 0.639], [3.474, 5.142, 10.141], [6.243, 4.394, 3.52]], "O": [[0.872, 6.299, 7.434], [3.176, 7.008, 9.313], [9.523, 9.729, 1.923], [6.778, 9.33, 2.237], [6.487, 7.199, 8.391], [4.113, 9.149, 8.239], [10.731, 6.965, 10.156], [7.113, 2.319, 3.106], [9.699, 6.528, 2.447], [1.63, 8.096, 5.046], [8.498, 7.232, 5.602], [8.045, 7.686, 0.436], [2.955, 3.163, 6.274], [10.577, 2.976, 3.732], [6.859, 4.403, 7.648], [8.865, 2.869, 6.275], [7.718, 0.745, 0.355], [1.406, 1.453, 4.854], [8.891, 0.434, 4.861], [10.335, 3.503, 9.834], [10.429, 1.534, 1.243], [0.572, 10.903, 3.036], [3.239, 3.302, 0.035], [2.872, 0.084, 6.37], [5.916, 2.471, 10.266], [1.527, 4.883, 9.85], [1.049, 3.757, 1.711], [4.167, 8.392, 2.865], [6.646, 9.882, 7.242], [0.323, 3.317, 7.324], [4.493, 8.632, 5.445], [1.446, 9.017, 1.399], [5.386, 0.169, 5.172], [5.259, 3.252, 4.866], [7.194, 9.237, 4.779], [3.356, 6.109, 6.089], [8.258, 4.419, 3.976], [5.395, 6.025, 10.697], [8.689, 0.368, 7.861], [8.156, 2.541, 9.305], [6.687, 6.115, 2.231], [4.994, 3.709, 2.025], [8.345, 5.49, 10.077], [6.198, 5.692, 5.287], [0.703, 9.036, 7.279], [0.02, 0.515, 7.06], [9.476, 6.177, 7.737], [10.615, 5.674, 5.096], [5.057, 1.0, 8.138], [6.681, 9.509, 10.067], [9.515, 9.764, 10.362], [4.603, 0.208, 2.695], [1.742, 5.335, 3.651], [9.372, 8.895, 7.679], [7.4, 3.789, 0.627], [10.059, 9.142, 5.094], [3.06, 6.019, 0.91], [1.048, 9.665, 10.076], [4.474, 0.499, 10.982], [4.263, 5.766, 3.19], [10.697, 1.018, 9.632], [2.227, 1.758, 8.928], [1.688, 0.755, 0.907], [9.732, 4.26, 1.321], [4.488, 4.033, 8.828], [2.825, 2.415, 2.914], [4.299, 8.453, 0.302]], "Y": [[1.056, 2.566, 10.75], [8.768, 8.298, 3.441], [1.377, 4.8, 5.903], [6.982, 0.532, 9.243], [2.5, 7.866, 7.349], [0.813, 10.336, 5.16], [5.872, 1.82, 1.346], [3.324, 10.328, 1.194], [8.539, 7.651, 9.381], [4.868, 4.423, 6.608], [3.83, 1.648, 4.628], [8.36, 5.056, 6.083], [1.553, 7.651, 10.884], [6.424, 7.673, 6.241]], "Zr": [[9.019, 2.593, 0.191], [5.504, 9.806, 3.748], [8.726, 2.315, 4.317], [8.452, 10.204, 6.227], [0.07, 10.458, 0.928], [6.717, 4.256, 9.599], [3.224, 7.195, 4.33], [5.185, 8.144, 9.597], [10.769, 10.241, 8.734], [10.835, 5.344, 9.056], [9.78, 2.14, 8.05]]}}, "structure_relaxed_by_dft": {"cubic_cell_side_angstrom": 11.064, "positions_angstrom": {"Hf": [[10.773, 4.877, 2.962], [1.707, 1.756, 6.983], [4.069, 1.956, 9.65], [10.461, 7.476, 6.353], [8.332, 5.631, 0.974], [4.726, 10.529, 6.871], [5.029, 7.058, 1.556], [0.916, 1.757, 2.852], [3.075, 4.304, 2.146], [7.812, 9.6, 0.655], [3.501, 5.166, 10.142], [6.265, 4.404, 3.485]], "O": [[0.902, 6.261, 7.385], [3.17, 6.959, 9.221], [9.32, 9.688, 1.99], [6.388, 8.887, 2.037], [6.398, 7.101, 8.29], [4.092, 9.11, 8.161], [10.688, 6.954, 10.084], [7.121, 2.28, 3.087], [9.738, 6.482, 2.322], [1.525, 8.036, 5.079], [8.435, 7.259, 5.605], [8.042, 7.584, 0.395], [2.984, 3.175, 6.281], [10.632, 3.031, 3.814], [6.873, 4.319, 7.569], [8.85, 2.849, 6.234], [7.635, 0.655, 0.381], [1.407, 1.476, 4.874], [9.043, 0.448, 4.896], [10.295, 3.471, 9.753], [10.265, 1.486, 1.466], [0.61, 10.846, 3.057], [3.266, 3.32, 0.075], [2.85, 0.086, 6.357], [5.913, 2.402, 10.236], [1.544, 4.865, 9.833], [1.092, 3.771, 1.719], [3.916, 8.423, 2.835], [6.621, 9.802, 7.161], [0.334, 3.325, 7.28], [4.446, 8.645, 5.378], [1.296, 8.965, 1.433], [5.39, 0.177, 5.126], [5.253, 3.268, 4.828], [7.157, 9.229, 4.604], [3.358, 6.097, 5.995], [8.302, 4.405, 3.91], [5.386, 6.11, 10.709], [8.66, 0.338, 7.802], [8.108, 2.49, 9.24], [6.769, 6.088, 2.23], [5.026, 3.7, 2.01], [8.348, 5.424, 9.97], [6.236, 5.658, 5.24], [0.698, 9.016, 7.294], [0.053, 0.562, 7.174], [9.458, 6.142, 7.671], [10.58, 5.719, 5.033], [5.044, 1.007, 8.09], [6.614, 9.407, 9.992], [9.383, 9.672, 10.342], [4.563, 0.21, 2.67], [1.795, 5.396, 3.612], [9.332, 8.858, 7.64], [7.401, 3.736, 0.595], [10.024, 9.07, 5.041], [3.062, 6.049, 0.923], [1.015, 9.688, 10.097], [4.381, 0.505, 10.938], [4.371, 5.822, 3.143], [10.497, 1.008, 9.807], [2.188, 1.793, 8.936], [1.593, 0.807, 0.934], [9.735, 4.156, 1.294], [4.531, 4.037, 8.827], [2.842, 2.448, 2.92], [4.129, 8.468, 0.24]], "Y": [[1.072, 2.63, 10.726], [8.754, 8.106, 3.442], [1.367, 4.765, 5.862], [6.959, 0.48, 9.201], [2.509, 7.841, 7.264], [0.776, 10.328, 5.174], [5.823, 1.786, 1.348], [3.202, 10.295, 1.194], [8.465, 7.586, 9.285], [4.875, 4.433, 6.58], [3.846, 1.663, 4.609], [8.353, 5.046, 6.038], [1.555, 7.634, 10.865], [6.346, 7.646, 6.173]], "Zr": [[9.004, 2.472, 0.2], [5.381, 9.723, 3.723], [8.753, 2.292, 4.257], [8.427, 10.111, 6.154], [11.02, 10.439, 0.966], [6.734, 4.166, 9.517], [3.06, 7.116, 4.205], [5.101, 8.069, 9.537], [10.676, 10.197, 8.759], [10.803, 5.315, 9.004], [9.736, 2.132, 7.99]]}}, "run_times": ["melt and quench on the learned potential PET-MAD-S 1.6 (with VASP's single points, to correct its pressure), 6 runs (96 to 104 atoms): 3,827 to 6,324 s each on 4 vCPUs (Intel Xeon).", "r²SCAN+rVV10 relaxation in VASP, 6 runs (96 to 104 atoms): 226 to 571 s each on 16 vCPUs (AMD EPYC, Intel Xeon).", "r²SCAN response to a field in VASP, 4 runs (99 to 104 atoms): 1,724 to 2,343 s each on 16 vCPUs (AMD EPYC, Intel Xeon).", "r²SCAN+rVV10 force constants in VASP, 4 runs (99 to 104 atoms): 506 to 872 s each on 16 vCPUs (AMD EPYC, Intel Xeon).", "r²SCAN+rVV10 elastic constants in VASP, 6 runs (96 to 104 atoms): 928 to 1,851 s each on 16 vCPUs (AMD EPYC).", "HSE06 levels in VASP, 4 runs (99 to 104 atoms): 217 to 479 s each on 16 vCPUs (AMD EPYC, Intel Xeon).", "r²SCAN optical spectrum in VASP, 4 runs (99 to 104 atoms): 576 to 986 s each on 16 vCPUs (AMD EPYC, Intel Xeon)."]}